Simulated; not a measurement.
{"material": "amorphous Fe₇₁B₁₄Cr₁₀Co₅", "nominal_atomic_percent": {"B": 14.0, "Co": 5.0, "Cr": 10.0, "Fe": 71.0}, "how_its_cells_were_made": "The learned potential PET-OMat-S 1.0 cooled 4 melts of about 100 atoms (starting temperature 2400 to 2700 K) at 66 to 73 K/ps, with its pressure corrected to DFT's, to 45% of their starting temperature, and then to 300 K in a few ps. VASP, in r²SCAN at one k-point, with collinear spin from a ferromagnetic start, then relaxed each glass's atoms and volume at 0 K. So fast a quench leaves more disorder than a real glass has, and the composition may really crystallise or unmix.", "cell": "Number 2 of 4. One cell's values scatter about the glass's.", "atoms_in_the_cell": {"B": 15, "Co": 5, "Cr": 10, "Fe": 73}, "structure": {"method": "A learned potential's quench, relaxed in r²SCAN by VASP.", "cubic_cell_side_angstrom": 10.436, "positions_angstrom": {"B": [[2.96, 1.36, 2.84], [1.28, 3.78, 1.97], [7.07, 6.87, 4.37], [2.66, 4.88, 2.12], [8.98, 4.04, 10.28], [0.53, 9.83, 1.84], [5.15, 5.52, 9.16], [5.39, 6.69, 5.0], [1.45, 3.41, 5.06], [3.36, 8.67, 2.1], [2.26, 3.62, 9.0], [10.23, 6.33, 2.38], [5.09, 0.07, 6.53], [6.66, 3.48, 5.43], [9.94, 8.28, 5.54]], "Co": [[5.77, 5.97, 0.67], [2.6, 9.6, 9.21], [8.71, 10.24, 1.34], [9.74, 4.36, 1.79], [6.59, 1.1, 5.77]], "Cr": [[8.03, 6.26, 2.4], [8.54, 2.21, 2.36], [8.27, 7.0, 8.13], [6.45, 9.86, 10.05], [1.59, 7.53, 5.05], [5.98, 3.87, 7.65], [2.08, 9.88, 3.35], [5.57, 7.34, 2.81], [1.8, 1.53, 9.68], [10.38, 2.73, 8.17]], "Fe": [[2.18, 2.91, 6.94], [3.18, 3.3, 3.75], [0.09, 1.87, 5.8], [4.55, 2.31, 6.11], [2.17, 5.2, 5.85], [3.99, 2.71, 8.72], [6.03, 1.25, 8.19], [7.04, 0.45, 3.31], [7.8, 8.64, 3.42], [3.6, 6.66, 1.44], [10.22, 4.33, 5.99], [5.2, 9.82, 2.25], [2.21, 1.36, 4.93], [7.23, 5.1, 9.27], [3.83, 8.19, 4.05], [8.23, 3.25, 6.83], [7.5, 5.43, 5.98], [5.5, 3.42, 10.27], [3.71, 4.89, 7.76], [9.07, 6.11, 0.2], [1.4, 5.35, 8.25], [4.67, 9.04, 8.04], [4.82, 1.81, 1.94], [8.44, 4.25, 4.0], [10.01, 0.51, 3.52], [3.55, 7.04, 9.12], [1.7, 7.32, 2.71], [5.85, 8.92, 5.26], [0.25, 10.06, 10.15], [3.4, 0.73, 7.6], [9.9, 8.08, 1.25], [3.23, 9.61, 5.83], [1.0, 1.57, 1.85], [8.45, 0.46, 9.33], [7.04, 9.47, 7.49], [3.56, 5.81, 3.9], [6.87, 1.51, 0.7], [6.29, 7.47, 9.42], [8.54, 10.03, 5.26], [8.03, 7.78, 5.95], [1.87, 8.39, 0.61], [3.74, 7.11, 6.33], [6.15, 2.71, 3.63], [7.3, 4.08, 1.34], [0.41, 7.4, 9.23], [2.84, 0.12, 1.15], [4.8, 4.71, 5.61], [6.22, 5.05, 3.73], [3.34, 4.92, 10.27], [8.64, 8.59, 9.7], [4.45, 0.78, 10.03], [0.72, 9.91, 5.52], [4.71, 4.37, 2.06], [1.19, 5.93, 0.79], [7.17, 8.17, 1.14], [9.62, 2.02, 0.24], [1.05, 5.1, 3.6], [9.48, 6.44, 4.42], [10.29, 6.63, 6.77], [0.11, 2.92, 3.61], [2.91, 2.87, 0.92], [10.19, 8.61, 3.51], [0.98, 0.39, 7.66], [5.81, 6.61, 7.3], [1.84, 8.32, 7.47], [4.54, 0.66, 4.28], [9.47, 4.96, 8.4], [8.4, 2.05, 4.78], [8.76, 0.96, 7.18], [0.71, 3.85, 10.32], [7.8, 2.76, 9.17], [4.42, 8.6, 0.26], [9.69, 9.11, 7.53]]}}, "density": {"method": "The volume that VASP's r²SCAN gave after the learned potential's quench.", "known_error": "Against 31 measured amorphous metals it was 3% high on average, and its root-mean-square error in a change was 9%.", "g_per_cm3": 7.38}}